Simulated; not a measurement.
{"formula": "PdTe2O5", "space_group": "C2/c", "property": "phonon spectrum", "method": {"name": "harmonic phonons by finite displacements in r²SCAN+rVV10", "program": "The DFT code for the forces and phonopy 4.13 for the interpolation, with our own scripts for the force constants and sums", "known_error": "In our tests of r²SCAN on insulators without moments, the highest optical frequency at Γ, without any longitudinal shift, was typically 1.3% from the measured one (91 crystals) and the entropy at 298 K 1.2% (62), with nine in ten within about 6 and 4%, but one soft polar mode was 30% too low."}, "notes": ["The force constants are from frozen waves at 6 distinct wavevectors, on a superlattice that is at least 10 Å across.", "The LO–TO splitting is from Born charges and ε∞ found by perturbation theory with r²SCAN.", "The optical frequencies at Γ are without the shift of the longitudinal modes.", "The sums over the modes are given whether or not the crystal survives to each temperature, and leave out anharmonicity and thermal expansion.", "An instability between the calculated wavevectors could be missed, as could a weak one to a uniform strain.", "The Debye temperature is that of a Debye spectrum with the same mean frequency, and can lie far from the usual one, which rests on the sound waves.", "Wavevectors q are in the reciprocal axes of the conventional cell.", "The values leave out spin–orbit coupling."], "caution": "Some of these results are doubtful; see the notes after them.", "values": {"has_imaginary_modes": false, "highest_frequency_cm-1": 812, "optical_frequencies_at_gamma_cm-1": [70, 75, 94, 94, 101, 112, 116, 126, 137, 146, 146, 169, 178, 178, 181, 201, 219, 252, 256, 262, 268, 287, 292, 308, 320, 338, 374, 376, 387, 389, 397, 413, 440, 449, 453, 601, 626, 655, 655, 656, 705, 709, 722, 760, 785], "highest_longitudinal_frequency_at_gamma_cm-1": 812, "frequencies_at_zone_boundary_cm-1": {"q = (0, 0, 1/2)": [42, 42, 57, 57, 75, 75, 102, 102, 118, 118, 138, 138, 149, 149, 172, 172, 192, 192, 213, 213, 223, 223, 285, 285, 305, 305, 309, 309, 355, 355, 381, 381, 396, 396, 429, 429, 450, 450, 639, 639, 650, 650, 697, 697, 717, 717, 783, 783], "q = (1, 0, 0)": [45, 62, 64, 71, 78, 78, 89, 108, 113, 114, 128, 132, 133, 136, 157, 158, 181, 190, 214, 215, 233, 259, 265, 274, 292, 294, 316, 335, 348, 368, 378, 382, 401, 402, 417, 443, 465, 477, 613, 619, 635, 646, 669, 723, 730, 733, 760, 796], "q = (1, 0, 1/2)": [48, 48, 70, 70, 78, 78, 112, 112, 117, 117, 138, 138, 156, 156, 165, 165, 190, 190, 211, 211, 222, 222, 265, 265, 297, 297, 320, 320, 360, 360, 379, 379, 403, 403, 444, 444, 450, 450, 627, 627, 644, 644, 700, 700, 730, 730, 778, 778], "q = (1/2, 1/2, 1/2)": [55, 61, 72, 82, 83, 101, 103, 108, 112, 120, 127, 138, 146, 162, 169, 170, 182, 190, 213, 219, 236, 237, 258, 274, 277, 288, 338, 348, 358, 361, 372, 374, 390, 392, 434, 440, 446, 449, 624, 633, 637, 644, 665, 676, 734, 753, 772, 776], "q = (1/2, 1/2, 0)": [56, 62, 62, 69, 74, 88, 102, 111, 118, 126, 127, 136, 143, 144, 160, 166, 193, 195, 203, 206, 233, 243, 250, 274, 287, 300, 329, 331, 344, 370, 380, 384, 387, 401, 419, 441, 457, 458, 623, 632, 636, 651, 667, 704, 709, 750, 772, 780]}, "dispersion_cm-1": {"(ζ, 0, 0)": {"ζ = 0": [0, 0, 0, 70, 75, 94, 101, 104, 112, 116, 126, 137, 146, 146, 169, 178, 178, 181, 211, 220, 252, 256, 263, 268, 287, 292, 308, 338, 348, 374, 376, 389, 395, 397, 413, 440, 453, 492, 602, 626, 655, 656, 661, 705, 709, 722, 785, 812], "ζ = 1/2*": [35, 37, 45, 79, 79, 84, 89, 103, 110, 117, 125, 134, 145, 146, 160, 167, 178, 187, 209, 218, 244, 259, 264, 271, 282, 298, 313, 340, 342, 372, 378, 385, 399, 401, 413, 441, 457, 486, 608, 622, 637, 653, 664, 714, 727, 727, 772, 805], "ζ = 1": [45, 62, 64, 71, 78, 78, 89, 108, 113, 114, 128, 132, 133, 136, 157, 158, 181, 190, 214, 215, 233, 259, 265, 274, 292, 294, 316, 335, 348, 368, 378, 382, 401, 402, 417, 443, 465, 477, 613, 619, 635, 646, 669, 723, 730, 733, 760, 796]}, "(0, ζ, 0)": {"ζ = 0": [0, 0, 0, 70, 75, 94, 94, 102, 112, 117, 126, 137, 146, 146, 169, 178, 178, 181, 201, 219, 255, 256, 262, 271, 292, 306, 308, 320, 338, 374, 378, 387, 389, 397, 416, 449, 453, 459, 601, 626, 655, 656, 658, 705, 722, 752, 760, 785], "ζ = 1/2*": [41, 52, 68, 71, 79, 89, 106, 108, 116, 118, 132, 136, 144, 149, 150, 171, 193, 193, 205, 209, 231, 242, 253, 281, 283, 295, 327, 334, 342, 371, 378, 382, 386, 400, 424, 441, 454, 461, 624, 626, 643, 652, 668, 700, 707, 759, 769, 775], "ζ = 1": [45, 62, 64, 71, 78, 78, 89, 108, 113, 114, 128, 132, 133, 136, 157, 158, 181, 190, 214, 215, 233, 259, 265, 274, 292, 294, 316, 335, 348, 368, 378, 382, 401, 402, 417, 443, 465, 477, 613, 619, 635, 646, 669, 723, 730, 733, 760, 796]}, "(0, 0, ζ)": {"ζ = 0": [0, 0, 0, 70, 94, 94, 101, 101, 112, 116, 126, 137, 146, 146, 169, 178, 181, 183, 202, 219, 252, 256, 268, 287, 290, 292, 308, 322, 338, 374, 376, 389, 392, 397, 413, 440, 451, 453, 626, 641, 655, 656, 695, 705, 709, 722, 781, 785], "ζ = 1/4*": [20, 27, 37, 64, 83, 97, 99, 103, 103, 122, 135, 136, 146, 156, 164, 173, 181, 195, 206, 212, 234, 245, 281, 288, 288, 300, 310, 317, 344, 368, 377, 386, 393, 396, 418, 442, 443, 455, 630, 644, 650, 655, 695, 702, 711, 721, 782, 784], "ζ = 1/2": [42, 42, 57, 57, 75, 75, 102, 102, 118, 118, 138, 138, 149, 149, 172, 172, 192, 192, 213, 213, 223, 223, 285, 285, 305, 305, 309, 309, 355, 355, 381, 381, 396, 396, 429, 429, 450, 450, 639, 639, 650, 650, 697, 697, 717, 717, 783, 783]}}, "density_of_states": {"bin_width_cm-1": 50, "percent_of_modes": [3, 11, 14, 10, 8, 8, 7, 11, 6, 3, 0, 0, 7, 4, 4, 5, 0]}, "mean_frequency_cm-1": 328, "mean_frequency_by_element_cm-1": {"Pd": 176, "Te": 182, "O": 417}, "debye_temperature_of_the_mean_frequency_K": 630, "widest_gap_cm-1": 110, "branch_groups": [{"branches": 34, "range_cm-1": [0, 404], "kinetic_energy_percent": {"O": 51, "Te": 33, "Pd": 16}}, {"branches": 4, "range_cm-1": [412, 491], "kinetic_energy_percent": {"O": 88}}, {"branches": 10, "range_cm-1": [601, 812], "kinetic_energy_percent": {"O": 93}}], "zero_point_energy_meV_per_atom": 61.0, "vibrational_free_energy_meV_per_atom": {"50 K": 61, "100 K": 58, "200 K": 46, "298 K": 26, "600 K": -73, "1000 K": -260}, "vibrational_entropy_J_per_K_mol_atoms": {"50 K": 2.4, "100 K": 7.2, "200 K": 16.1, "298 K": 23.3, "600 K": 38.5, "1000 K": 50.7}, "isochoric_heat_capacity_J_per_K_mol_atoms": {"50 K": 4.4, "100 K": 9.7, "200 K": 16.2, "298 K": 19.6, "600 K": 23.3, "1000 K": 24.3}, "isochoric_specific_heat_at_298_K_J_per_g_K": 0.356, "mean_on_site_force_constant_N_per_m": {"Pd": 271, "Te": 427, "O": 206}, "rms_displacement_along_one_axis_at_298_K_Å": null, "rms_displacement_along_one_axis_at_0_K_Å": null, "rms_displacement_by_axis_at_298_K_Å": null}, "structure": {"cell": {"a": 12.422, "b": 5.406, "c": 7.456, "beta": 111.59}, "sites": [["Pd", "4a", 0, 0, 0], ["Te", "8f", 0.1546, 0.4616, 0.3411], ["O", "4e", 0, 0.5896, 0.25], ["O", "8f", 0.1307, 0.2402, 0.1363], ["O", "8f", 0.1368, 0.2312, 0.5223]], "relaxed_in": "r²SCAN+rVV10", "starting_structure": "a calculated one from the Open Quantum Materials Database"}, "ground_state": {"method": "r²SCAN+rVV10", "program": "dft", "energy_above_hull_meV_per_atom": 72, "magnetic_order": "none"}, "notes_on_the_results": {"notes": ["No mode is imaginary at the wavevectors that were calculated. Between them the interpolation dips to 14i cm⁻¹ in a few modes, which is probably its own error. Calculated directly at q = (0, 1/4, 0), where it gave 8i, the lowest mode is 31 cm⁻¹.", "The zone's boundary is listed only where a wave doubles the cell. The softest mode there has 54% of its kinetic energy on Te, 24% on Pd and 21% on O. O moves furthest.", "The displacements are unsettled and may be far off, and the sums at 50 to 200 K are less sure than the rest, since they rest on the longest waves, which the interpolation makes too soft.", "The dispersion's lines are in the reciprocal axes of the conventional cell, and run from Γ up to the wave that doubles the primitive cell. A point with * is interpolated, which is least sure for the lowest branches, and can make a real mode imaginary. At ζ = 0 the longitudinal modes have their shift for that direction. Here the interpolation may well make the lowest modes too soft.", "The remaining notes are on the crystal's structure and ground state.", "In our tests on compounds of Rh, Ir, Pd, Pt or Au with oxygen or a halogen, so narrow a gap in r²SCAN+rVV10 was typically 45 to 65% narrower than HSE06's, which may itself be too wide."]}, "run_times": {"this_property": ["r²SCAN+rVV10 single point, 133 runs: from 7 s (16 atoms, 120 k-points) to 5.2 min (128 atoms, 12 k-points) on 16 vCPUs, summing to 79 min.", "r²SCAN DFPT permittivity and Born charges with their ground state (16 atoms, 120 k-points, further k-points of its own for the field's response): 44 s on 16 vCPUs (AMD EPYC).", "phonopy, phonon spectrum and thermal properties from given force constants (16 atoms): 7 s on 4 vCPUs (AMD EPYC).", "phonopy, phonon density of states from given force constants (16 atoms): 4 s on 4 vCPUs (AMD EPYC).", "phonopy, phonon dispersion from given force constants (16 atoms): 2 s on 4 vCPUs (AMD EPYC).", "Together these used 21 vCPU-hours."]}}